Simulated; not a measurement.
{"step": "NO* → N* + O*", "face": "Ni₂Al₃(10-11)", "about": "Part of a network of reactions for the thermal atomic layer deposition of Ni2Al3 on itself. The slab was cut from the crystal at rev-vdW-DF2's lattice (a = 4.023, c = 4.895 Å), and is 8.5 Å thick, with its lowest 56% of atoms held and Al outermost. In rev-vdW-DF2 it had the lowest surface energy of 27 endings of 9 low-index faces that aren't polar, each in its smallest cell, at chemical potentials midway between those of the film's equilibria with its two neighbouring solids. In rev-vdW-DF2's tests of this slab with Cl, CO and an adatom, a finer k-mesh than the energies' moved an energy of adsorption by up to 0.01 eV (0.9%), a wider cell (where the site was the same) by 0.01 eV (0.9%), and more held layers by 0.04 eV (2.9%), where the percentages are of those energies' mean size.", "method": "Plane-wave PAW DFT in our DFT code. rev-vdW-DF2 made the structures and vibrations, from starts that learned potentials proposed, and r²SCAN+rVV10, optB88-vdW and RPBE are single points on those structures. optB88-vdW is close kin to rev-vdW-DF2, so their agreement shows little, and RPBE has no dispersion, so it binds large fragments too weakly. A star marks what is adsorbed. Each fragment is alone in its cell on a clean face, where a film that grows is crowded and rough. Energies are electronic, with no zero-point energy unless they say so. The slab is Al60Ni30, with its lowest 50 atoms held, in a cell of 1.21 nm² by 22.5 Å, with a dipole correction. Its k-mesh is 2×2 shifted for structures and 3×3 for energies, which are extrapolated from a Gaussian smearing of 0.2 eV. Each energy had a search for lower electronic states. rev-vdW-DF2's also tested for a magnet, and the other methods have spin only where it found one. Wavenumbers are with the slab held still, so by the reduced mass the stretch of a bond to one of its atoms is too low, by up to about half where that atom is much the lighter. Reactants and products are each at their lowest found, and apart, from runs that aren't among those timed here. Atoms count as bonded within 1.22 times the sum of their covalent radii plus 0.1 Å, and hollows of different stacking aren't told apart.", "search": "The learned potential PET-MAD began 18 scans and 40 guesses with the bonds half made, and refined the lowest, which it also tried at 24 other places. Another learned potential climbed from 32 copies of the lowest tops. DFT tried 1 of the lowest paths, and a lower one may exist. Moves between sites and conformers are taken to be faster than the step. One calculator jumped between all these structures, which is the likely cause of any warning on its trajectory's energy.", "known_errors": ["Against 15 barriers of small molecules on Ru, Rh, Ir and NiAl, derived from measurements (three are those of functionals that match molecular beams, one of them RPBE), the mean absolute error was 0.41 eV (46% of the mean size) in rev-vdW-DF2, 0.50 (55%) in r²SCAN+rVV10, 0.35 (39%) in optB88-vdW and 0.16 (18%) in RPBE. On average rev-vdW-DF2 put the 7 from the gas 0.56 eV (77%) too low, the 5 splittings on the surface 0.29 eV (31%) too low and the 3 recombinations 0.28 eV (22%) too high. In rev-vdW-DF2, 29 differences between them of over 0.2 eV (0.87 on average) were 58% off, and 86% had the right sign. So rev-vdW-DF2 missed our pass mark (0.2 eV and 25%, with differences under 50% off and 85% right in sign). RPBE met it. Trends between faces are barely tested. No measured case had a halogen, a precursor or a large ligand, or was on Mo or a silicide.", "A random 162 steps were searched again on PET-MAD alone, about three times as hard and from another seed. In rev-vdW-DF2 its top was over 0.1 eV lower (about 14% of a typical barrier) in 24, and that much higher in 11. Only 10 of the lower ones were converged saddles that lead to the products, and those were at most 0.5 eV lower.", "As a test of the program alone, VASP made r²SCAN+rVV10 single points on the same structures for 1099 steps of smaller fragments without spin. Its barriers differed from our DFT code's by a mean 0.004 eV (0.6% of their mean size), and by at most 0.03."], "outcome": "The top is a saddle that was converged on DFT's forces, with a negative curvature along its mode. DFT relaxations from its two sides gave the structures before and after it. Those could stop at 0.05 eV/Å, so either may be a shelf and no true minimum.", "top_above_the_reactants_eV": {"rev-vdW-DF2": 0.05, "r²SCAN+rVV10": 0.1, "optB88-vdW": 0.02, "RPBE": 0.05, "range": "0.08 eV, of values near zero (0.08 eV without RPBE)"}, "reaction_energy_eV": {"rev-vdW-DF2": -3.49, "r²SCAN+rVV10": -3.74, "optB88-vdW": -3.54, "RPBE": -3.43, "range": "0.31 eV, 9% of their mean size (0.25 eV without RPBE)", "signs": "agree"}, "rates": {"about": "By transition-state theory, at kT/h over the highest in free energy of the top and the two sides, with no tunnelling, diffusion or count of equivalent paths. Where two fragments meet, a constant is per site, and is to be multiplied by both coverages. The adsorbate's atoms vibrate harmonically on a rigid slab, with imaginary modes and those under 50 cm⁻¹ raised to that, which understates the entropy of what is loosely bound.", "°C": [200, 300, 400], "forward": {"rev-vdW-DF2_zero_point_change_to_the_top_eV": -0.03, "rev-vdW-DF2_prefactor_over_the_top_at_300_°C_per_s": "1.0e+13", "log10_rate_constant_per_s": {"rev-vdW-DF2": [12.8, 12.8, 12.9], "r²SCAN+rVV10": [12.3, 12.4, 12.5], "optB88-vdW": [13.0, 13.1, 13.1], "RPBE": [12.8, 12.9, 12.9], "range": [0.7, 0.7, 0.6], "range_without_RPBE": [0.7, 0.7, 0.6]}}, "backward": {"rev-vdW-DF2_zero_point_change_to_the_top_eV": -0.03, "rev-vdW-DF2_prefactor_over_the_top_at_300_°C_per_s": "1.2e+13", "log10_rate_constant_per_s": {"rev-vdW-DF2": [-24.5, -17.9, -13.2], "r²SCAN+rVV10": [-27.6, -20.5, -15.5], "optB88-vdW": [-24.7, -18.1, -13.4], "RPBE": [-23.7, -17.2, -12.7], "range": [3.9, 3.3, 2.8], "range_without_RPBE": [3.1, 2.6, 2.3]}}}, "in_rev-vdW-DF2": {"apart": {"NO*": "N to 2 Al; O to 2 Al", "N*": "N to 4 Al", "O*": "O to 3 Al"}, "along_the_path": {"before": {"eV_against_the_top_on_the_structures_mesh": -0.09, "parting_N1–O2_Å": 1.55, "bonded": "N to 2 Al; O to 2 Al"}, "top": {"eV_against_the_top_on_the_structures_mesh": 0.0, "parting_N1–O2_Å": 1.82, "bonded": "N to 2 Al; O to 2 Al"}, "after": {"eV_against_the_top_on_the_structures_mesh": -2.38, "parting_N1–O2_Å": 2.92, "bonded": "N to 3 Al and 1 Ni; O to 3 Al"}}, "at_the_top": {"bonds_to_the_slab_Å": {"N1–Al(s)": [1.83, 1.85], "O2–Al(s)": [1.81, 1.84]}, "bader_charge_e": -2.78, "bader_charges_e": {"N1": -1.48, "O2": -1.31}, "work_function_eV": {"clean": 3.87, "with_it": 4.15}, "largest_move_of_a_slab_atom_Å": 0.25, "wavenumbers_cm-1": "414i 165 410 447 504 649", "structure_Å": "N1 0.00 0.00 1.03; O2 -1.77 -0.39 1.17; Al(s) 0.94 -1.22 0.01; Al(s) 0.20 1.52 0.03; Al(s) -2.59 0.83 0.06; Al(s) -1.84 -1.80 0.03"}}, "run_times": ["a search for a fragment's poses with the learned potential PET-MAD (92 atoms): 333 s on 16 vCPUs (AMD EPYC).", "a search for a step's saddles with the learned potential PET-MAD (92 atoms): 1,235 s on 16 vCPUs (Intel Xeon).", "rev-vdW-DF2 search for a saddle and its ends in our DFT code, with the learned potential PET-MAD choosing the steps (92 atoms): 454 s on 16 vCPUs (AMD EPYC).", "rev-vdW-DF2 relaxation of a slab in our DFT code (90 atoms): 31 s on 16 vCPUs (AMD EPYC).", "rev-vdW-DF2 single point on a slab in our DFT code, with a search for lower electronic states, 3 runs (90 to 92 atoms): 27 to 214 s each on 16 vCPUs (AMD EPYC, Intel Xeon).", "r²SCAN+rVV10 single point on a slab in our DFT code, with a search for lower electronic states, 2 runs (90 to 92 atoms): 115 to 123 s each on 16 vCPUs (AMD EPYC).", "optB88-vdW single point on a slab in our DFT code, with a search for lower electronic states, 2 runs (90 to 92 atoms): 38 to 54 s each on 16 vCPUs (AMD EPYC, Intel Xeon).", "RPBE single point on a slab in our DFT code, with a search for lower electronic states, 2 runs (90 to 92 atoms): 39 to 47 s each on 16 vCPUs (AMD EPYC).", "searches for saddles and their ends with a learned potential, and not DFT (92 atoms): 24 s on one shared H100.", "rev-vdW-DF2 force constants of an adsorbate by finite differences in our DFT code (92 atoms): 540 s on 16 vCPUs (Intel Xeon)."]}